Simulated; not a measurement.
{"formula": "MgPd4Sb", "space_group": "C2/m", "property": "electric field gradients and quadrupole couplings", "method": {"name": "r²SCAN", "program": "our DFT code", "known_error": "In our tests on 74 crystals, 83 quadrupole couplings of various elements lay typically 10% from the measured ones, and within 25% four times in five, though small ones can be far off."}, "notes": ["The gradients are for atoms at rest. Vzz is the tensor's principal value of largest size. A coupling is the size of eQVzz/h, for the isotope's tabulated quadrupole moment Q (Stone, IAEA, INDC(NDS)-0833, 2021). A site's number counts its element's sites in the structure's order.", "Spin–orbit coupling is left out, which can move the gradients at and beside Sb. In our tests it moved some heavy elements' by next to nothing, and Bi's in Bi₂Se₃ by over half."], "caution": "Some of these results are doubtful; see the notes after them.", "structure": {"cell": {"a": 9.33, "b": 3.705, "c": 5.914, "beta": 108.83}, "sites": [["Mg", "2a", 0, 0, 0], ["Pd", "4i", 0.3346, 0, 0.1685], ["Pd", "4i", 0.3417, 0, 0.6726], ["Sb", "2c", 0, 0, 0.5]], "relaxed_in": "r²SCAN", "starting_structure": "a calculated one from the Alexandria database"}, "values": {"sites": {"Mg": {"Vzz_1e21_V_per_m2": 0.95, "asymmetry": 0.53, "isotope": "25Mg", "quadrupole_coupling_size_MHz": 4.55, "highest_NQR_line_MHz": 1.3}, "Pd1": {"Vzz_1e21_V_per_m2": 3.67, "asymmetry": 0.7, "isotope": "105Pd", "quadrupole_coupling_size_MHz": 58.6, "highest_NQR_line_MHz": 16.3}, "Pd2": {"Vzz_1e21_V_per_m2": 2.95, "asymmetry": 0.48, "isotope": "105Pd", "quadrupole_coupling_size_MHz": 47.0, "highest_NQR_line_MHz": 13.5}, "Sb": {"Vzz_1e21_V_per_m2": -4.0, "asymmetry": 0.19, "Vzz_axis": "at 50° to its shortest bond (to Pd)", "isotope": "121Sb", "quadrupole_coupling_size_MHz": 52.5, "highest_NQR_line_MHz": 15.6}}}, "ground_state": {"method": "r²SCAN", "program": "our DFT code", "energy_above_hull_meV_per_atom": 85, "magnetic_order": "none"}, "notes_on_the_results": {"notes": ["By Löwdin's projections, Sb's p orbital along the axis of Vzz holds 1.21 electrons, and the two across it 1.12 each on average. These counts move charge from anions to cations, so they compare only between sites with like neighbours, and to about 0.03 electron. In our tests an imbalance of under 0.2 electron followed the gradient poorly.", "The gradient at Pd1 and Pd2 is what is left of large parts that cancel. In our repeats of gradients over 0.3 × 10²¹ V/m² that passed our other checks, our DFT code's and VASP's sizes differed by over a quarter at 3 of 36 sites of Pd and 12 of 55 of Pt.", "At Mg, Pd1 and Pd2, a coarser mesh of k-points may change the gradient by up to a quarter, or by 0.04 × 10²¹ V/m² where it is small."]}, "run_times": {"this_property": ["Our DFT code, r²SCAN single point with electric field gradients, 2 runs (6 atoms): 8 s (1,944 k-points) and 74 s (4,200 k-points) on 16 vCPUs.", "Our DFT code, r²SCAN single point (6 atoms, 972 k-points): 81 s on 4 vCPUs (Intel Xeon).", "Together these used 27 vCPU-minutes."]}}